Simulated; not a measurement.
{"formula": "NiCu14Si", "space_group": "Amm2", "property": "electric field gradients and quadrupole couplings", "method": {"name": "r²SCAN", "program": "dft", "known_error": "In our tests on 74 crystals, 83 quadrupole couplings of various elements lay typically 10% from the measured ones, and within 25% four times in five, though small ones can be far off."}, "caution": "Some of these results are doubtful; see the notes after them.", "values": {"sites": null}, "structure": {"cell": {"a": 8.279, "b": 4.996, "c": 8.8}, "sites": [["Ni", "2a", 0, 0, 0], ["Cu", "2b", 0.5, 0, 0.1736], ["Cu", "2b", 0.5, 0, 0.6722], ["Cu", "4c", 0.2481, 0, 0.3383], ["Cu", "4c", 0.2529, 0, 0.8379], ["Cu", "4d", 0, 0.2499, 0.7518], ["Cu", "4e", 0.5, 0.2487, 0.4236], ["Cu", "8f", 0.248, 0.2496, 0.0872], ["Si", "2a", 0, 0, 0.5022]], "relaxed_in": "r²SCAN", "starting_structure": "a calculated one from the Alexandria database"}, "ground_state": {"method": "r²SCAN", "program": "dft", "energy_above_hull_meV_per_atom": 31, "magnetic_order": "none"}, "notes_on_the_results": {"notes": ["The gradients are for atoms at rest. Vzz is the tensor's principal value of largest size, in 10²¹ V/m², and η its asymmetry. C_Q is the size of eQVzz/h, for ⁶³Cu, which has spin 3/2 and Q = −220 mb (Stone, IAEA, INDC(NDS)-0833, 2021). A site's number counts its element's sites in the structure's order. None is given as a value, since a gradient at Cu didn't settle.", "The gradient at Cu1 didn't settle, since its Vzz of about +0.12 changes by 0.11 on a coarser mesh of k-points.", "The gradient at Cu2 didn't settle, since its Vzz of about +0.13 changes by 0.07 on a coarser mesh of k-points.", "At Cu3, Vzz = +1.44 along its bonds to Cu and Si and η = 0.89, so ⁶³Cu has C_Q = 7.63 MHz and its NQR line at 4.30 MHz. A coarser mesh of k-points changes it by 6%.", "At Cu4, Vzz = −0.57 along its bonds to Cu and Ni and η = 0.70, so ⁶³Cu has C_Q = 3.03 MHz and its NQR line at 1.63 MHz. A coarser mesh of k-points changes it by 17%.", "At Cu5, Vzz = +2.60 towards a neighbouring Si and η = 0.86, so ⁶³Cu has C_Q = 13.8 MHz and its NQR line at 7.72 MHz.", "The gradient at Cu6 didn't settle, since its Vzz of about −0.11 changes by 0.12 on a coarser mesh of k-points.", "At Cu7, Vzz = ±1.51 and η = 0.99, so ⁶³Cu has C_Q = 8.02 MHz and its NQR line at 4.61 MHz. A coarser mesh of k-points changes it by 7%.", "By Löwdin's projections, Cu3's d orbitals hold 9.78 electrons, and dxy + dx²−y² − (dxz + dyz)/2 − dz² is +0.03, with z along the axis of Vzz; Cu5's d orbitals hold 9.76 electrons, and dxy + dx²−y² − (dxz + dyz)/2 − dz² is +0.05, with z along the axis of Vzz; Cu7's d orbitals hold 9.78 electrons, and dxy + dx²−y² − (dxz + dyz)/2 − dz² is +0.03, with z along the axis of Vzz. These counts move charge from anions to cations, so they compare only between sites with like neighbours, and to about 0.03 electron. A positive imbalance makes Vzz more positive, but uneven p orbitals, which aren't counted, often outweigh it.", "Vzz at other sites: Ni +3.44, Si −1.07.", "At another element's site that isn't called unsure, a coarser mesh of k-points may change the gradient by up to a quarter, or by 0.04 × 10²¹ V/m² where it is small."]}, "run_times": {"this_property": ["r²SCAN single point with electric field gradients, 2 runs (16 atoms): 65 s (500 k-points) and 98 s (1,024 k-points) on 16 vCPUs (Intel Xeon).", "r²SCAN single point (16 atoms, 1,200 k-points): 2.0 min on 16 vCPUs (Intel Xeon).", "Together these used 76 vCPU-minutes."]}}